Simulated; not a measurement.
{"formula": "Ga2BiSb", "space_group": "I-42d", "property": "relaxed structure and formation energy", "method": {"name": "r²SCAN+rVV10", "program": "our DFT code", "known_error": "On compounds with a large volume per atom in our tests, it missed measured formation enthalpies by 0.06 eV per atom and volumes by 1.7% on average. Its competing phases and elements may have used one too. Put on one zero, their energies agreed within 0.13 meV per atom in nine of ten, but about one magnetic run in fifty ended in another state."}, "notes": ["A learned potential took the relaxation's first steps, and DFT finished it. No distortion of lower symmetry was looked for, except any that an order of spins or orbitals brings, so the crystal may be unstable against one.", "The hull is built from a list of measured and predicted phases of these elements, in the same method. Most of those were relaxed by a learned potential and then loosely by DFT, which in a few left the potential's cell as it was.", "Without spin–orbit coupling, which lowers free atoms of Tl, Pb, Bi and Po, the cohesive energy is too high.", "Our list of phases has no other structure of this formula, so none was compared."], "caution": "Some of these results are doubtful; see the notes after them.", "values": {"formation_energy_eV_per_atom": -0.098, "energy_above_hull_meV_per_atom": 6, "cohesive_energy_eV_per_atom": 2.95, "band_gap_eV": 0.0, "states_at_fermi_level_per_eV_per_atom": 0.003, "unenhanced_sommerfeld_coefficient_mJ_per_K2_per_mol_of_atoms": 0.008, "density_g_per_cm3": 6.52, "volume_Å3_per_atom": 29.92, "magnetic_order": "none", "formation_energy_with_spin_orbit_eV_per_atom": -0.081, "band_gap_with_spin_orbit_eV": 0.0, "states_at_fermi_level_with_spin_orbit_per_eV_per_atom": 0.016, "dimensions_of_bonding": 3, "is_polar": false, "nearest_neighbours_Å": {"Ga–Sb": 2.65, "Ga–Bi": 2.73}, "neighbours": {"Ga": "2 Sb at 2.65 Å and 2 Bi at 2.73 Å", "Bi": "4 Ga at 2.73 Å [tetrahedron]", "Sb": "4 Ga at 2.65 Å [tetrahedron]"}, "lowest_mixture_of_other_formulas": [{"formula": "GaSb", "space_group": "F-43m", "share_of_atoms": 0.5, "formation_energy_eV_per_atom": -0.206, "structure_is_from": "the Materials Project"}, {"formula": "Bi", "share_of_atoms": 0.25}, {"formula": "Ga", "share_of_atoms": 0.25}], "energy_above_that_mixture_meV_per_atom": 6}, "structure": {"cell": {"a": 6.214, "c": 12.401}, "sites": [["Ga", "8d", 0.2604, 0.25, 0.125], ["Bi", "4a", 0, 0, 0], ["Sb", "4b", 0, 0, 0.5]], "relaxed_in": "r²SCAN+rVV10", "before_relaxation": {"source": "a calculated one from the Alexandria database", "space_group": "I-42d", "cell": {"a": 6.33, "c": 12.661}, "sites": [["Ga", "8d", 0.2609, 0.25, 0.125], ["Bi", "4a", 0, 0, 0], ["Sb", "4b", 0, 0, 0.5]]}}, "notes_on_the_results": {"notes": ["The values with spin–orbit coupling rest on a further run, with no atom moved. All the others leave it out. In our tests on six compounds, our DFT code and VASP differed by 0.01 eV per atom on average in the coupling's effect on the formation energy. The coupling's change in the states at the Fermi level is only rough, above all near a band's edge, since its tetrahedra aren't corrected for the bands' curvature. The states vary steeply with energy near the Fermi level, so their average can be far from the density at that level itself.", "The states at the Fermi level are averaged over about 0.1 eV. The mesh of k-points doesn't resolve so few, so they and the Sommerfeld coefficient are only rough.", "The formation energy is relative to α-Ga, rhombohedral Bi and rhombohedral Sb.", "The relaxed crystal is itself among the listed phases, one from our own calculations.", "No moments survive from a start with parallel spins.", "Any gap is under 0.05 eV, as the valence and conduction bands touch or nearly do. They are at most 0.02 eV apart.", "With spin–orbit coupling it has no gap, as the valence and conduction bands overlap by at least 0.17 eV.", "Its bands, in r²SCAN+rVV10, touch or overlap only slightly, and that functional can close a real gap."]}, "run_times": {"relaxation_and_ground_state": ["The learned potential PET-MAD, first guess at the structure, which DFT may not use (8 atoms): 11 s on 4 vCPUs (AMD EPYC).", "Our DFT code, r²SCAN+rVV10 single point, 4 runs (8 atoms): from 9 s (147 k-points, light settings) to 19 s (392 k-points) on 4 vCPUs (AMD EPYC), summing to 56 s.", "Our DFT code, r²SCAN+rVV10 relaxation (8 atoms, 147 k-points, 5 steps): 13 s on 16 vCPUs (AMD EPYC).", "Our DFT code, r²SCAN+rVV10 single point with band energies, 2 runs (8 atoms, 200 k-points): 11 s (bands at 100 k-points) and 20 s (bands at 301 k-points) on 16 vCPUs (AMD EPYC).", "Our DFT code, r²SCAN+rVV10 single point with band energies, 2 runs (8 atoms, 200 k-points): 15 s (bands at 3 k-points) and 16 s (bands at 15 k-points) on 4 vCPUs (AMD EPYC).", "Our DFT code, r²SCAN+rVV10 single point with density of states (8 atoms, 75 k-points, 600-point k-mesh for the density of states): 31 s on 4 vCPUs (AMD EPYC).", "Our DFT code, r²SCAN+rVV10+SOC single point with density of states (8 atoms, 75 k-points, 600-point k-mesh for the density of states): 60 s on 16 vCPUs (AMD EPYC).", "Our DFT code, r²SCAN+rVV10+SOC single point with band energies (8 atoms, 75 k-points, bands at 10 k-points): 11 s on 16 vCPUs (AMD EPYC).", "Together these used 39 vCPU-minutes."]}}